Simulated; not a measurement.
{"formula": "Ni3CuZn4", "space_group": "I4/mmm", "property": "electric field gradients and quadrupole couplings", "method": {"name": "r²SCAN", "program": "our DFT code", "known_error": "In our tests on 74 crystals, 83 quadrupole couplings of various elements lay typically 10% from the measured ones, and within 25% four times in five, though small ones can be far off."}, "notes": ["The gradients are for atoms at rest. Vzz is the tensor's principal value of largest size. A coupling is the size of eQVzz/h, for the isotope's tabulated quadrupole moment Q (Stone, IAEA, INDC(NDS)-0833, 2021). A site's number counts its element's sites in the structure's order."], "caution": "Some of these results are doubtful; see the notes after them.", "structure": {"cell": {"a": 3.741, "c": 13.46}, "sites": [["Ni", "2a", 0, 0, 0], ["Ni", "4e", 0, 0, 0.2487], ["Cu", "2b", 0, 0, 0.5], ["Zn", "8g", 0, 0.5, 0.1275]], "relaxed_in": "r²SCAN", "starting_structure": "a calculated one from the Alexandria database"}, "values": {"sites": {"Ni1": {"Vzz_1e21_V_per_m2": 0.85, "asymmetry": 0.0, "isotope": "61Ni", "quadrupole_coupling_size_MHz": 3.31, "highest_NQR_line_MHz": 1.66}, "Ni2": {"Vzz_1e21_V_per_m2": 2.2, "asymmetry": 0.0, "isotope": "61Ni", "quadrupole_coupling_size_MHz": 8.63, "highest_NQR_line_MHz": 4.31}, "Cu": {"Vzz_1e21_V_per_m2": 3.16, "asymmetry": 0.0, "Vzz_axis": "along c", "isotope": "63Cu", "quadrupole_coupling_size_MHz": 16.8, "highest_NQR_line_MHz": 8.42}, "Zn": {"Vzz_1e21_V_per_m2": 1.78, "asymmetry": 0.88, "isotope": "67Zn", "quadrupole_coupling_size_MHz": 5.24, "highest_NQR_line_MHz": 1.41}}}, "ground_state": {"method": "r²SCAN", "program": "our DFT code", "energy_above_hull_meV_per_atom": 3, "magnetic_order": "none"}, "notes_on_the_results": {"notes": ["By Löwdin's projections, Cu's d orbitals hold 9.80 electrons, and dxy + dx²−y² − (dxz + dyz)/2 − dz² is −0.01, with z along the axis of Vzz. These counts move charge from anions to cations, so they compare only between sites with like neighbours, and to about 0.03 electron. A positive imbalance makes Vzz more positive, but uneven p orbitals, which aren't counted, often outweigh it.", "The gradient at Ni1 and Ni2 is less sure than the known error says. In our repeats of gradients over 0.3 × 10²¹ V/m² that passed our other checks, our DFT code's and VASP's sizes differed by over a quarter at 17 of 48 sites of Ni and 12 of 44 of Ir, against 4% of all others.", "At Ni1, Ni2 and Zn, a coarser mesh of k-points may change the gradient by up to a quarter, or by 0.04 × 10²¹ V/m² where it is small.", "Where the asymmetry is near 1, Vzz's sign and axis say little.", "The remaining notes are on the crystal's structure and ground state.", "The crystal's relaxation moved far from the starting structure."]}, "run_times": {"this_property": ["Our DFT code, r²SCAN single point with electric field gradients (8 atoms, 4,096 k-points): 21 s on 16 vCPUs (AMD EPYC).", "Our DFT code, r²SCAN single point with electric field gradients (8 atoms, 1,944 k-points): 34 s on 4 vCPUs (AMD EPYC).", "Our DFT code, r²SCAN single point (8 atoms, 1,125 k-points): 22 s on 4 vCPUs (AMD EPYC).", "Together these used 9.3 vCPU-minutes."]}}